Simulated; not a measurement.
{"formula": "FeSiP3O11", "space_group": "R-3c", "property": "surface energy and band edges", "of": {"face": "(1 0 -1 1)", "terminations": ["O (out of PO2), with O at 0.80 Å, FeO (out of FeO2) at 0.94 Å, O at 1.36 Å, P at 1.47 Å, SiO3 at 1.75 Å, P2O2 (out of P2O3) at 2.07 Å and SiO3 at 2.34 Å beneath it as cut", "O (out of P2O3), with O (out of FeO2) at 0.95 Å, PO2 at 1.43 Å, O at 1.67 Å, PO (out of PO2) at 1.90 Å and O at 2.20 Å beneath it as cut"]}, "method": {"name": "r²SCAN+U (U = 2.5 eV on Fe) on a slab", "program": "dft"}, "notes": ["The cut isn't flat, but goes round some atoms.", "The cut breaks 5.4 Fe–O (1.99 to 2.03 Å) and 2.7 Si–O (1.62 Å) bonds per nm², for the two new faces together.", "The slab's two sides differ, so its energy and stress are their means, and any pair of numbers is in the order of the terminations.", "With a U, the d or f electrons at a face may have several states, and no other was sought.", "The slab is bare and stoichiometric. A learned potential (PET-OMat) chose its cut.", "The remaining notes are on the crystal's structure and ground state.", "In our tests on oxides, the gap in r²SCAN with a U missed measured ones by 0.5 eV on average, and was about as often too wide as too narrow.", "r²SCAN+U can choose the wrong magnetic order, or give one to a crystal that really has none."], "caution": "Some of these results are doubtful; see the notes after them.", "values": {"mean_surface_energy_J_per_m2": null, "ionisation_energy_eV": null, "electron_affinity_eV": null}, "structure": {"cell": {"a": 8.326, "c": 39.23}, "sites": [["Fe", "12c", 0, 0, 0.158], ["Si", "12c", 0, 0, 0.0402], ["P", "36f", 0.0005, 0.2945, 0.2133], ["O", "6b", 0, 0, 0], ["O", "18e", 0.2101, 0, 0.25], ["O", "36f", 0.0434, 0.2016, 0.5534], ["O", "36f", 0.0771, 0.2199, 0.8719], ["O", "36f", 0.0898, 0.2256, 0.1887]], "relaxed_in": "r²SCAN+U (U = 2.5 eV on Fe)", "starting_structure": "a measured one from the Crystallography Open Database", "slab": {"atoms": 192, "thickness_A": 21.3, "surface_cell": {"a": 8.33, "b": 13.93, "gamma": 107.4}}}, "ground_state": {"method": "r²SCAN+U", "program": "dft", "energy_above_hull_meV_per_atom": 0, "magnetic_order": "antiferromagnetic"}, "notes_on_the_results": {"notes": ["As cut, the slab has an electric field inside, from a polar cut or from charge that passes between its sides, and it wasn't relaxed. Another termination of this face needn't have one. Such a field tilts a slab's levels, and makes its energy depend on its thickness. So its figures are unreliable, and none is given as a value."], "on_the_method": {"known_error": "None applies, since it gives no value."}}, "run_times": {"this_property": ["The learned potential PET-OMat, first guess at the structure, which DFT may not use (64 atoms): 11 s on 4 vCPUs (AMD EPYC).", "The learned potential PET-OMat, screening and relaxations of candidate slabs, 8 runs: from 9 s (at most 96 atoms) to 26 min (at most 200 atoms, 11 faces) on 16 vCPUs (AMD EPYC), summing to 59 min.", "r²SCAN+U single point, 17 runs (spin-polarised): from 25 s (64 atoms, 24 k-points) to 23 min (192 atoms, 16 k-points, cell with vacuum) on 16 vCPUs (AMD EPYC), summing to 1.9 h.", "r²SCAN+U single point, 2 runs (192 atoms, 28 k-points, spin-polarised, cell with vacuum): 25 to 27 min each on 32 vCPUs (AMD EPYC).", "r²SCAN+U relaxation in a fixed cell, 4 runs (spin-polarised, cell with vacuum): from 4.8 min (128 atoms, 4 k-points, 9 steps) to 38 min (192 atoms, 4 k-points, 17 steps) on 16 vCPUs (AMD EPYC), summing to 64 min.", "r²SCAN+U relaxation in a fixed cell (192 atoms, 9 k-points, spin-polarised, cell with vacuum, 3 steps): 7.3 min on 32 vCPUs (AMD EPYC).", "r²SCAN+U single point with band energies, 2 runs (spin-polarised): 20 s (64 atoms, 16 k-points, bands at 1 k-point) and 14 min (192 atoms, 12 k-points, bands at 14 k-points, cell with vacuum) on 16 vCPUs (AMD EPYC).", "HSE06 single point, 2 runs (spin-polarised): 2.1 min (64 atoms, 16 k-points) and 13 min (128 atoms, 4 k-points, cell with vacuum) on 16 vCPUs (AMD EPYC).", "Together these used 103 vCPU-hours.", "These runs were for 5 cuts of its faces together."]}}